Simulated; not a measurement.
{"formula": "SiC", "space_group": "R3m", "property": "point defect", "of": {"defect": "B on C's site", "site": ["C", "3a", 0, 0, 0.0357]}, "method": {"name": "HSE06 supercell at one k-point, with the atoms held where r²SCAN left them after a search in PBEsol, and corrected for its size", "program": "VASP 6.6.1, with our DFT code for the band gap and the permittivities, and pydefect 0.10.1 for the correction", "known_error": "Only two deep acceptors' levels were checked, which were 0.06 and 0.13 eV deeper than measured."}, "notes": ["Only the nearest neighbours are listed, so longer bonds may be left out.", "The remaining notes are on the crystal's structure and ground state.", "The gap in r²SCAN is typically 20 to 30% too narrow, by our tests."], "caution": "Some of these results are doubtful; see the notes after them.", "values": {"host_band_gap_eV": 2.74, "stable_charges": [1, 0, -1], "transition_levels": [{"charges": "+1/0", "above_valence_band_eV": 0.1, "below_conduction_band_eV": 2.63}, {"charges": "0/-1", "above_valence_band_eV": 0.91, "below_conduction_band_eV": 1.82}]}, "measured": ["Measured on SiC (6H, P63mc): defect level above the valence band 700 meV, or 0.7 eV (for B, acceptor).", "Measured on SiC (4H, P63mc): defect level above the valence band 330 meV (for B, acceptor, average level).", "Measured on SiC (4H, P63mc): defect level above the valence band 330 meV (for B, acceptor, average).", "Measured on SiC (4H, P63mc): defect level above the valence band 0.65 eV (for B, acceptor, deep boron level).", "Measured on SiC (6H, P63mc): defect level above the valence band 0.723 eV (for B, acceptor).", "Measured on SiC (4H, P63mc): defect level above the valence band 650 meV, or 0.65 eV (for B, acceptor, cubic site)."], "structure": {"cell": {"a": 3.079, "c": 52.864}, "sites": [["Si", "3a", 0, 0, 0], ["Si", "3a", 0, 0, 0.0953], ["Si", "3a", 0, 0, 0.2381], ["Si", "3a", 0, 0, 0.381], ["Si", "3a", 0, 0, 0.5238], ["Si", "3a", 0, 0, 0.6191], ["Si", "3a", 0, 0, 0.8095], ["C", "3a", 0, 0, 0.0357], ["C", "3a", 0, 0, 0.131], ["C", "3a", 0, 0, 0.2739], ["C", "3a", 0, 0, 0.4168], ["C", "3a", 0, 0, 0.5595], ["C", "3a", 0, 0, 0.6548], ["C", "3a", 0, 0, 0.8453]], "relaxed_in": "r²SCAN", "starting_structure": "a calculated one from the Materials Project"}, "ground_state": {"method": "r²SCAN", "program": "our DFT code", "energy_above_hull_meV_per_atom": 0, "magnetic_order": "none"}, "notes_on_the_results": {"notes": ["Charges from +1 to −1 were calculated, in a supercell of 126 atoms whose images lie 9.2 Å apart. There, at one mean-value k-point, away from Γ, VASP relaxed ten defect structures with PBEsol, and then, with r²SCAN, the best at each charge that the defect held. A relaxation stops, often at its first step in the second functional, once it is predicted to gain under 4 meV more in the first or 8 meV in the second, and that gain is counted. One that runs out of steps may have up to 50 meV left. The size correction (after Kumagai and Oba) uses a static permittivity of 9.8 to 10.2 by axis. Of three sites it is on the one that is lowest at a charge of −1, by 0.07 and 0.08 eV in PBEsol. Its other charges were started only there, and on another site its levels may differ. Of the seven sites that C has, only three were calculated.", "VASP then ran HSE06 on four of the defect's structures and on the perfect cell, with the atoms held. Those are the states that were stable in r²SCAN or might become so, and the hybrid hasn't tested any other charge. The valence-band top is the perfect cell's highest level, moved by r²SCAN's step from its k-point to the true top, and the gap of 2.7 eV is HSE06's by our DFT code.", "As the Fermi level rises through the gap, the defect's charge goes from +1 to 0, then −1. (+1/0) lies 0.10 eV above the valence-band top and 2.63 eV below the conduction-band bottom. (0/−1) lies 0.91 eV above the valence-band top and 1.82 eV below the conduction-band bottom.", "Counting from the valence-band top, the study from r²SCAN's energies, in the same gap, has (+1/0) at 0.40 eV; (0/−1) at 1.08 eV.", "At a charge of −1, it has 4 Si at 1.91 Å, where C had 4 Si at 1.89 Å. At a charge of 0, with one unpaired electron and 32% of the atoms' spin on one B, it has 4 Si at 1.93 to 1.99 Å, where C had 4 Si at 1.89 Å. At a charge of +1, it has 4 Si at 1.93 to 2.05 Å, where C had 4 Si at 1.89 Å.", "At a charge of +1, HSE06 leaves a force of 0.9 eV/Å, net of any in the perfect cell, on an atom, so that state might gain up to some tenths of an eV by relaxing.", "The level (+1/0) lies so near the valence-band top that the charge +1 may not be stable. HSE06 often makes so wide a gap too narrow, by a few tenths of an eV or, in the widest, by over 2 eV, so levels may lie further from one edge or both than is given, and one just inside the true gap may be missed."]}, "run_times": {"this_property": ["Our DFT code, r²SCAN single point (14 atoms, 64 k-points): 6 s on 4 vCPUs (AMD EPYC).", "Our DFT code, HSE06 single point with band energies (14 atoms, 64 k-points, bands at 1 k-point): 23 s on 16 vCPUs (AMD EPYC).", "Our DFT code, r²SCAN single point with band energies (14 atoms, 169 k-points, bands at 4 k-points): 10 s on 4 vCPUs (AMD EPYC).", "Our DFT code, r²SCAN DFPT Γ-point phonons, permittivity and Born charges with their ground state (14 atoms, 64 k-points, further k-points of its own for the field's response): 23 s on 16 vCPUs (AMD EPYC).", "pydefect, finite-size charge corrections, 17 runs: 2 to 4 s each on 4 vCPUs, summing to 53 s.", "Its runs, timed or not, include those on the perfect crystal, and the semilocal search for the defect's structures."]}}